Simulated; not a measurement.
{"formula": "LiIrGa2", "space_group": "Fm-3m", "property": "relaxed structure and formation energy", "method": {"name": "r²SCAN", "program": "dft", "known_error": "On alloys and other crystals with few anions or none in our tests, it missed measured formation enthalpies by 0.05 eV per atom and volumes by 1.5% on average. Its competing phases and elements may have used one too. Put on one zero, their energies agreed within 0.13 meV per atom in nine of ten, but about one magnetic run in fifty ended in another state."}, "notes": ["A learned potential took the relaxation's first steps, and DFT finished it. No distortion of lower symmetry was looked for, except any that an order of spins or orbitals brings, so the crystal may be unstable against one.", "The values with spin–orbit coupling rest on a further run, with no atom moved. All the others leave it out.", "The hull is built from a list of measured and predicted phases of these elements, in the same method. Most of those were relaxed by a learned potential and then loosely by DFT, which in a few left the potential's cell as it was.", "In our tests the cohesive energies of 22 transition metals missed by 0.4 eV per atom on average, and a compound carries its elements' errors in proportion.", "The states at the Fermi level are averaged over about 0.1 eV.", "The formation energy is relative to bcc Li, fcc Ir and α-Ga.", "Our list of phases has no other structure of this formula, so none was compared."], "values": {"formation_energy_eV_per_atom": -0.534, "energy_above_hull_meV_per_atom": 0, "cohesive_energy_eV_per_atom": 4.13, "band_gap_eV": 0.0, "states_at_fermi_level_per_eV_per_atom": 0.36, "unenhanced_sommerfeld_coefficient_mJ_per_K2_per_mol_of_atoms": 0.84, "density_g_per_cm3": 10.27, "volume_Å3_per_atom": 13.69, "magnetic_order": "none", "formation_energy_with_spin_orbit_eV_per_atom": -0.527, "band_gap_with_spin_orbit_eV": 0.0, "states_at_fermi_level_with_spin_orbit_per_eV_per_atom": 0.36, "dimensions_of_bonding": 3, "is_polar": false, "nearest_neighbours_Å": {"Ir–Ga": 2.61, "Li–Ga": 2.61}, "neighbours": {"Li": "8 Ga at 2.61 Å and 6 Ir at 3.01 Å", "Ir": "8 Ga at 2.61 Å and 6 Li at 3.01 Å", "Ga": "4 Li at 2.61 Å, 4 Ir at 2.61 Å and 6 Ga at 3.01 Å"}, "lowest_mixture_of_other_formulas": [{"formula": "Li3Ir2Ga4", "space_group": "P-3m1", "share_of_atoms": 0.562, "formation_energy_eV_per_atom": -0.532, "structure_is_from": "Alexandria"}, {"formula": "LiIr2Ga4", "space_group": "R-3m", "share_of_atoms": 0.438, "formation_energy_eV_per_atom": -0.518, "structure_is_from": "Alexandria"}], "energy_above_that_mixture_meV_per_atom": -9}, "measured": ["Measured at an unlisted temperature: a = 6.004 Å (Czybulka et al., Journal of the Less-Common Metals 161, 303, 1990; COD 1527263). The relaxed volume is 1.2% larger.", "The measured Debye temperature is 277 K, from the low-temperature heat capacity, on a polycrystal (Górnicka et al., Scientific Reports, 2021).", "The measured electron–phonon coupling is 0.57, by McMillan's formula from the critical temperature, on a polycrystal (Górnicka et al., Scientific Reports, 2021).", "The measured superconducting critical temperature is 2.94 K, by heat capacity, on a polycrystal (Górnicka et al., Scientific Reports, 2021).", "The measured Sommerfeld coefficient is 5.5 mJ/K² per mole of formula units, by heat capacity, on a polycrystal (Górnicka et al., Scientific Reports, 2021).", "Measured: Sommerfeld coefficient 1.38 mJ/(K² mol of atoms) (by heat capacity, on a polycrystal).", "Measured: volume 13.53 Å³/atom (diffraction)."], "structure": {"cell": {"a": 6.028}, "sites": [["Li", "4a", 0, 0, 0], ["Ir", "4b", 0.5, 0.5, 0.5], ["Ga", "8c", 0.25, 0.25, 0.25]], "relaxed_in": "r²SCAN", "before_relaxation": {"source": "a measured one from the Crystallography Open Database", "space_group": "Fm-3m", "cell": {"a": 6.004}, "sites": [["Li", "4a", 0, 0, 0], ["Ir", "4b", 0.5, 0.5, 0.5], ["Ga", "8c", 0.25, 0.25, 0.25]]}}, "notes_on_the_results": {"notes": ["The relaxed crystal is itself among the listed phases, one from the Materials Project, and the Materials Project or the COD lists a sample in its space group.", "No lower state came from starting with parallel or opposed spins."]}, "run_times": {"relaxation_and_ground_state": ["r²SCAN single point, 6 runs: from 4 s (4 atoms, 8×8×8 k-mesh, light settings) to 7 s (8 atoms, 256 k-points, spin-polarised, light settings) on 4 vCPUs (AMD EPYC), summing to 35 s.", "r²SCAN relaxation, 2 runs (4 atoms): 6 s (9×9×9 k-mesh, 4 steps) and 10 s (16×16×16 k-mesh, 5 steps) on 4 vCPUs (AMD EPYC).", "r²SCAN single point with band energies (4 atoms, 9×9×9 k-mesh, bands at 145 k-points): 7 s on 4 vCPUs (AMD EPYC).", "r²SCAN single point with density of states (4 atoms, 14×14×14 k-mesh): 6 s on 4 vCPUs (AMD EPYC).", "r²SCAN+SOC single point with density of states (4 atoms, 14×14×14 k-mesh): 7 s on 16 vCPUs (AMD EPYC).", "Together these used 6.1 vCPU-minutes."]}}